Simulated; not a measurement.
{"formula": "Bi6AmO12", "space_group": "R-3", "property": "refractive index and optical absorption", "method": {"name": "r²SCAN by independent particles, moved to HSE06's gap, without excitons, local fields, phonons or spin–orbit coupling", "program": "dft", "known_error": "We have no test on magnets, and in our tests on 54 other crystals with direct gaps over 1.2 eV, it missed the refractive index measured below the gap by 3% on average."}, "notes": ["Spin–orbit coupling, which is left out, splits a partly filled f shell, and may change the gap and this spectrum markedly.", "The onsets share the error of HSE06's gap. We have no test on such magnets, and in our tests on four magnetic dioxides of actinides HSE06 missed the measured gap by 0.3 eV on average.", "The remaining notes are on the crystal's structure and ground state.", "Nearly all the compounds of Am from which the hull is built are copies of like elements' compounds, so a missing competing phase is likelier than usual.", "A partly filled 5f shell has several states in r²SCAN, and a calculation can end in one that is up to 0.1 eV per atom above the lowest, with another gap and another ranking of the magnetic orders. In our tests against measurement, r²SCAN bound trivalent americium too weakly, by about 0.8 eV for each Am atom, and tetravalent by 0.4. So it can make americium divalent where it really isn't.", "The ground state's moments on americium are the spins alone, without the orbital moments that spin–orbit coupling brings. In trivalent americium, the usual kind, the orbital moment cancels the spin, so americium may really have no moment.", "r²SCAN puts the filled 5f levels of americium too high and the empty ones too low, so the real gap may be much wider than r²SCAN's, as it was by 1.5 to 2 eV in our tests of three dioxides.", "r²SCAN can choose the wrong magnetic order, or give one to a crystal that really has none."], "values": {"refractive_index_at_long_wavelengths": 2.67, "electronic_permittivity": 7.16, "refractive_index_at_589_nm": 2.29, "refractive_index_at_589_nm_by_polarisation": {"across c": 1.95, "along c": 2.98}, "birefringence_at_long_wavelengths": 0.121, "birefringence_at_589_nm": 1.022, "abbe_number": null, "onset_of_direct_absorption_at_1_per_μm_eV": 1.16, "onset_above_band_gap_eV": 0.2, "onset_of_direct_absorption_at_10_per_μm_eV": 1.23, "direct_absorption_at_589_nm_per_μm": 5.0, "efficiency_of_an_ideal_solar_cell_0.5_μm_thick_by_direct_absorption_percent": 25.6}, "structure": {"cell": {"a": 10.519, "c": 9.543}, "sites": [["Bi", "18f", 0.0455, 0.237, 0.6565], ["Am", "3a", 0, 0, 0], ["O", "18f", 0.038, 0.1976, 0.3849], ["O", "18f", 0.0408, 0.182, 0.8797]], "relaxed_in": "r²SCAN", "starting_structure": "a guess, made by putting other elements into another crystal's structure, with its cell estimated from like compounds, by learned potentials and a fit to DFT's volumes"}, "ground_state": {"method": "r²SCAN", "program": "dft", "energy_above_hull_meV_per_atom": 40, "magnetic_order": "ferromagnetic"}, "notes_on_the_results": {"notes": ["Every transition is moved up by 0.77 eV, which makes the least direct gap 1.16 eV, as in HSE06. The band gap in HSE06 is 0.96 eV, and without phonons nothing is absorbed between the two.", "The transition across r²SCAN's least direct gap, at Γ, is forbidden or nearly so: its Kane energy 2|p|²/m is under 0.01 eV. No transition at that point up to 3.0 eV higher has a mean Kane energy of 1 eV. But absorption is strong just above that gap, so the transition across the least direct gap doesn't describe the edge.", "The polarisations' onsets lie close together: their spread, from where one reaches 1 per μm to where all do, is 0.02 eV.", "Up to 8 eV, the mean ε₂, smoothed by 0.1 eV, has 5 peaks, of which the lowest in energy and the most prominent are 3.5 at 1.3 eV, 2.9 at 1.9 eV, 3.8 at 3.0 eV and 7.1 at 7.3 eV.", "Light of 589 nm lies above the direct gap, so the index there is the real part of a complex one, which we haven't tested and which can change fast with the wavelength. The mean index doesn't rise from 656 nm to 486, where it is 2.79 and 2.59, so it has no Abbe number.", "The mean indices, the absorption, its onsets and the efficiency are from n and k averaged over the three principal polarisations, whose permittivities are the eigenvalues of the complex tensor. The electronic permittivity is the mean of those eigenvalues in the static limit, and so needn't be the mean index squared. At 589 nm the three polarisations have indices of 1.95, 1.95 and 2.98, and coefficients 4πk/λ of 7.1, 7.1 and 0.86 per μm. Where the polarisations differ much, a real film or powder can be far from their mean, depending on its grains' size and orientation.", "Sunlight (AM1.5G) offers 50.3 mA/cm² above the band gap of 0.96 eV, of which a film 500 nm thick on a mirror, with no reflection at its front, absorbs 41.5 by direct transitions. With only the radiative loss of a perfect absorber with that gap, a film's efficiency would be 25.6%. That is as uncertain as the absorption near the edge.", "The shift exceeds the gap that it corrects, so the strength of the absorption near the edge is uncertain. Where that absorption is strong, the index is uncertain too, even at long wavelengths. In a magnet one shift for all transitions is crude, and those within an ion's own shell, which colour many such crystals, are missing. Local fields would lower the index and the absorption most for light polarised perpendicular to its chains. With Bi and Am, spin–orbit coupling could lower the edge by anything from almost nothing to about 1.2 eV, and no value from this spectrum is corrected for that. If p, d or f levels of Bi and Am form a band edge, spin–orbit coupling mixes them, which can brighten a weak or forbidden transition, though not one that parity forbids. r²SCAN misplaces the f levels of Am, so the transitions from or to them are unreliable."]}, "run_times": {"this_property": ["HSE06 single point with band energies (19 atoms, 3×3×3 k-mesh, bands at 4 k-points, spin-polarised): 2.4 min on 16 vCPUs (AMD EPYC).", "PBEsol+U single point, 4 runs (19 atoms, 3×3×3 k-mesh, spin-polarised): 19 to 54 s each on 4 vCPUs (Intel Xeon), summing to 2.5 min.", "PBEsol+U search for the lowest filling of the orbitals (19 atoms, 3×3×3 k-mesh, spin-polarised, light settings): 5.8 min on 4 vCPUs (Intel Xeon).", "HSE06 single point (19 atoms, 3×3×3 k-mesh, spin-polarised): 3.8 min on 16 vCPUs (Intel Xeon).", "r²SCAN single point with independent-particle optics, 2 runs (19 atoms, 192 k-points, spin-polarised): 1.7 min (1 k-point for the optics, 35 empty bands) and 33 min (75 empty bands, k·p interpolation between the k-points) on 16 vCPUs (Intel Xeon).", "Together these used 12 vCPU-hours."]}}